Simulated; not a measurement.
{"formula": "ScTiIn2", "space_group": "P4/mmm", "property": "Bader charges", "method": {"name": "r²SCAN, with Bader's analysis of the density", "program": "our DFT code", "known_error": "In our tests on over 100 crystals, our DFT code's and VASP's mean charges of an element differed by 0.01 e in the median, and by about 0.3 e at most, in perchlorates, where our DFT code's match a calculation with all the electrons."}, "notes": ["A Bader charge is not an oxidation state: in a salt it's usually smaller, and in an alloy it also counts how the atoms share the space.", "Our own script averages the atoms' charges, and gives any maximum of the density on a bond between two like atoms of a non-metal or metalloid to those atoms.", "Electrons between the atoms, as in an electride, count as an atom's unless the density has a maximum there.", "The remaining notes are on the crystal's structure and ground state.", "r²SCAN can give a metal moments that are too large, or that the real one lacks, and can choose the wrong order."], "values": {"mean_charges_e": {"Sc": 1.32, "Ti": 0.78, "In": -1.05}, "mean_basin_volumes_Å3": {"Sc": 12.7, "Ti": 15.6, "In": 27.5}}, "structure": {"cell": {"a": 4.341, "c": 4.423}, "sites": [["Sc", "1a", 0, 0, 0], ["Ti", "1c", 0.5, 0.5, 0], ["In", "2e", 0, 0.5, 0.5]], "relaxed_in": "r²SCAN", "starting_structure": "a calculated one from the Alexandria database"}, "ground_state": {"method": "r²SCAN", "program": "our DFT code", "energy_above_hull_meV_per_atom": 0, "magnetic_order": "antiferromagnetic"}, "run_times": {"this_property": ["Our DFT code, r²SCAN single point with Bader charges (8 atoms, 512 k-points, spin-polarised): 44 s on 4 vCPUs (Intel Xeon)."]}}